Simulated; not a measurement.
{"formula": "YbZrAs2", "space_group": "R-3m", "property": "electric field gradients and quadrupole couplings", "method": {"name": "r²SCAN", "program": "dft", "known_error": "In our tests on 74 crystals, 83 quadrupole couplings of various elements lay typically 10% from the measured ones, and within 25% four times in five, though small ones can be far off."}, "notes": ["The gradients are for atoms at rest. Vzz is the tensor's principal value of largest size. A coupling is the size of eQVzz/h, for the isotope's tabulated quadrupole moment Q (Stone, IAEA, INDC(NDS)-0833, 2021).", "Spin–orbit coupling is left out, which can move the gradients at and beside Yb. In our tests it moved some heavy elements' by next to nothing, and Bi's in Bi₂Se₃ by over half.", "The remaining notes are on the crystal's structure and ground state.", "r²SCAN binds trivalent Yb too weakly, by about 0.6 eV for each Yb atom beyond its usual error, and divalent YbCl₂ by 0.4, in our tests against measurement. It also puts Yb's filled 4f levels too high, which narrows the gap of a compound of divalent Yb or closes it."], "caution": "Some of these results are doubtful; see the notes after them.", "values": {"sites": {"Yb": {"Vzz_1e21_V_per_m2": null}, "Zr": {"Vzz_1e21_V_per_m2": -1.86, "asymmetry": 0.0, "isotope": "91Zr", "quadrupole_coupling_size_MHz": 7.91, "highest_NQR_line_MHz": 2.37}, "As": {"Vzz_1e21_V_per_m2": -0.69, "asymmetry": 0.0, "Vzz_axis": "along c", "isotope": "75As", "quadrupole_coupling_size_MHz": 5.21, "highest_NQR_line_MHz": 2.6}}}, "structure": {"cell": {"a": 3.94, "c": 19.704}, "sites": [["Yb", "3a", 0, 0, 0], ["Zr", "3b", 0, 0, 0.5], ["As", "6c", 0, 0, 0.2454]], "relaxed_in": "r²SCAN", "starting_structure": "a guess, made by putting other elements into another crystal's structure, and relaxing or resizing it with learned potentials"}, "ground_state": {"method": "r²SCAN", "program": "dft", "energy_above_hull_meV_per_atom": 0, "magnetic_order": "none"}, "notes_on_the_results": {"notes": ["In 10²¹ V/m², Vzz comes out as +1.85 (asymmetry 0.00) at Yb. That isn't given as a value, since the f shell may be partly filled, and this calculation can't be relied on for which of its orbitals are filled.", "By Löwdin's projections, As's p orbital along the axis of Vzz holds 1.30 electrons, and the two across it 1.29 each on average. These counts move charge from anions to cations, so they compare only between sites with like neighbours, and to about 0.03 electron. In our tests an imbalance of under 0.2 electron followed the gradient poorly.", "At Zr, a coarser mesh of k-points may change the gradient by up to a quarter, or by 0.04 × 10²¹ V/m² where it is small.", "The remaining notes are on the crystal's structure and ground state.", "Spin–orbit coupling takes the ground state's density of states at the Fermi level from 0.38 to 1.04 per eV per atom. So large a change may come from a sharp peak, and is then unreliable."]}, "run_times": {"this_property": ["r²SCAN single point with electric field gradients, 2 runs (4 atoms): 21 s (10,976 k-points) and 27 s (5,324 k-points) on 16 vCPUs.", "r²SCAN single point (4 atoms, 2,916 k-points): 45 s on 4 vCPUs (Intel Xeon).", "Together these used 16 vCPU-minutes."]}}